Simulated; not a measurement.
{"material": "Cmcm ScSi(010) on Cmcm ZrSi₂(021)", "family": "joints between two conductors", "design": {"substrate": "ZrSi2", "film": "ScSi", "fit": 1}, "method": "One abrupt interface between two stoichiometric slabs in vacuum, at 0 K, with the film strained to the substrate. Indices are on the axes of each space group's standard setting. Each crystal was relaxed beforehand in r²SCAN+rVV10 in VASP. The learned potential PET-MAD ranked its faces and endings, and with D3 chose the arrangement, and but for magnetic metals and some other magnets set the film's thinning and inner displacements and each slab's far face, which DFT holds as they are. r²SCAN+rVV10 in our DFT code (PAW, 480 eV, dipole correction) relaxed up to 6 Å on each side of the interface, and the same atoms of each slab alone, for up to three pairs of endings. The values are those of the pair with the highest work of separation less the cost of its two cuts, which is the potential's less what the bare slabs gain in DFT.", "check_against_measurements": {"summary": "The works were compared with published values for 30 pairs. The 6 pairs of solid elements, whose values rest on estimated surface energies, were 0.27 J/m² off (root mean square), but the 24 of a metal on a carbide, nitride or boride, mostly measured as liquid drops and then raised by 28% (the median by which the solid metals' calculated surface energies exceed their liquids' measured surface tensions), were 1.3 J/m² too high on average, and their differences hardly beat predicting none (1.15 against 1.26 J/m²). The work functions of 41 faces, nearly all of elements, were 0.31 eV off, and 0.11 eV too low on average. Works between other compounds, and the distance, are unchecked. About a fifth of the library was added after this comparison: most of its magnets, ordered alloys and semimetals, every crystal of over 24 atoms, and those with Pr, Nd or a noble gas.", "properties": {"work of separation": {"bar": "missed, with an error in a change of 1.18 J/m², against a bar of 0.45 and 1.44 for predicting no change", "least_change_taken_as_resolved": "1.45 J/m²"}, "contact potential": {"bar": "missed, with an error in a change of 0.41 eV, against a bar of 0.30 and 0.82 for predicting no change", "least_change_taken_as_resolved": "0.45 eV"}}}, "warnings": ["Nothing tests how far the two crystals would react in time, or whether this interface could be grown. Other faces, endings or oxygen contents can give very different values."], "substrate": {"formula": "ZrSi2", "space_group": "Cmcm", "lattice_lengths_A": [3.682, 14.811, 3.664], "face": "(021)", "cells_in_the_ending": 1, "outer_planes_before_relaxing": "Si, Si at 0.3 Å, Zr₂ at 1.2 Å, Si at 2.0 Å", "on_the_relaxed_bare_face": "each element's outermost atom lies at a depth of 0.0 Å for Si and 1.1 Å for Zr", "bare_work_function_eV": 4.89}, "film": {"formula": "ScSi", "space_group": "Cmcm", "lattice_lengths_A": [3.986, 9.885, 3.663], "face": "(010)", "cells_in_the_ending": 1, "outer_planes_before_relaxing": "Sc, Si at 0.6 Å, Si at 2.2 Å, Sc at 2.8 Å", "on_the_relaxed_bare_face": "each element's outermost atom lies at a depth of 0.0 Å for Sc and 0.4 Å for Si", "note": "The lattice lengths are the unstrained crystal's, and the bare levels the strained film's.", "bare_work_function_eV": 2.74}, "fit": "6 cells of ScSi(010) on 3 of ZrSi₂(021), with [102] along [1-12], in 91.3 Å² and 144 atoms; the film is strained by +3.5% and +0.7% in the plane and −0.6% along its normal", "values": {"work_of_separation_J_per_m2": 1.95, "shortest_distance_across_A": 2.37, "contact_potential_eV": -2.15}, "standard_errors": {}, "definitions": {"work_of_separation_J_per_m2": "The energy to part the interface into two relaxed slabs, with the film still strained.", "shortest_distance_across_A": "The shortest distance between an atom of the substrate and one of the film.", "contact_potential_eV": "The film's work function less the substrate's, on the bare faces that join."}, "search": ["the learned potential PET-MAD, with D3's dispersion, relaxed 32 placings, and has a work of separation of 2.34 J/m² for this one", "ZrSi₂ ends, before relaxing and in one cell of its face, in Si, Si at 0.3 Å, Zr₂ at 1.2 Å, Si at 2.0 Å", "ScSi ends, before relaxing and in one cell of its face, in Sc, Si at 0.6 Å, Si at 2.2 Å, Sc at 2.8 Å"], "other_endings": [], "bonding": "shortest distance across 2.37 Å (Si–Si, the film's atom first); contacts within 1.17 times their covalent radii and 0.7 Å of both atoms' shortest: Si–Si 1.1 per nm² at 2.37 Å, Sc–Si 13.1 per nm² at 2.49–3.22 Å, Sc–Zr 3.3 per nm² at 3.14–3.37 Å", "structure": {"cell_A": [[-1.841, 8.262, 0.0], [-11.046, 0.0, 0.0], [0.0, 0.0, 40.32]], "symbols": "Si Si Zr Zr Si Si Si Si Zr Zr Si Si Si Si Zr Zr Si Si Si Si Zr Zr Si Si Si Si Zr Zr Si Si Si Si Zr Zr Si Si Si Si Zr Zr Si Si Si Si Zr Zr Si Si Si Si Zr Zr Si Si Si Si Zr Zr Si Si Si Si Zr Zr Si Si Si Si Zr Zr Si Si Sc Si Si Sc Sc Si Si Sc Sc Si Si Sc Sc Si Si Sc Sc Si Si Sc Sc Si Si Sc Sc Si Si Sc Sc Si Si Sc Sc Si Si Sc Sc Si Si Sc Sc Si Si Sc Sc Si Si Sc Sc Si Si Sc Sc Si Si Sc Sc Si Si Sc Sc Si Si Sc Sc Si Si Sc Sc Si Si Sc", "substrate_atoms": 72, "positions_from_the_learned_potential_A": [[-5.52, 4.93, 7.06], [-5.52, 1.08, 7.54], [-3.68, 6.7, 8.14], [-3.68, 3.14, 8.3], [-3.68, 0.39, 9.0], [-5.52, 5.12, 9.39], [-5.52, 2.92, 10.31], [-3.68, 7.77, 10.74], [-3.68, 5.05, 11.4], [-3.68, 1.44, 11.67], [-5.52, 6.97, 12.34], [-5.52, 3.53, 12.68], [-5.52, 1.34, 13.64], [-3.68, 6.16, 13.98], [-3.65, 3.44, 14.68], [-5.49, 8.09, 14.92], [-5.49, 5.36, 15.58], [-5.43, 1.94, 15.95], [-3.68, 8.01, 17.01], [-3.7, 4.5, 17.4], [-3.71, 1.75, 18.14], [-5.62, 6.46, 18.11], [-5.72, 3.72, 18.83], [-5.77, 0.15, 19.05], [-1.84, 4.93, 7.06], [-1.84, 1.08, 7.54], [-11.04, 6.7, 8.14], [-11.05, 3.14, 8.3], [-11.04, 0.39, 9.0], [-1.84, 5.12, 9.39], [-1.84, 2.92, 10.31], [-11.05, 7.77, 10.74], [-11.05, 5.05, 11.4], [-11.05, 1.44, 11.67], [-1.84, 6.97, 12.34], [-1.84, 3.53, 12.68], [-1.84, 1.34, 13.64], [-11.05, 6.16, 13.98], [-11.08, 3.43, 14.67], [-1.87, 8.08, 14.94], [-1.84, 5.36, 15.66], [-1.84, 1.92, 16.09], [-11.04, 7.97, 16.89], [-11.03, 4.48, 17.36], [-11.02, 1.72, 18.13], [-1.78, 6.44, 18.22], [-1.81, 3.77, 18.89], [-3.75, 7.96, 19.52], [-9.2, 4.93, 7.06], [-9.2, 1.08, 7.54], [-7.36, 6.7, 8.14], [-7.36, 3.14, 8.3], [-7.36, 0.39, 9.0], [-9.2, 5.12, 9.39], [-9.21, 2.92, 10.31], [-7.36, 7.77, 10.74], [-7.36, 5.05, 11.4], [-7.37, 1.44, 11.67], [-9.21, 6.97, 12.34], [-9.21, 3.53, 12.68], [-9.21, 1.34, 13.64], [-7.36, 6.16, 13.98], [-7.36, 3.42, 14.65], [-9.22, 8.09, 14.89], [-9.22, 5.35, 15.55], [-9.29, 1.92, 15.95], [-7.37, 7.97, 16.8], [-7.36, 4.55, 17.19], [-7.36, 1.79, 17.71], [-9.18, 6.41, 18.11], [-9.02, 3.7, 18.72], [-8.92, 0.17, 19.2], [-0.52, 0.73, 33.26], [-11.26, 3.48, 32.86], [-10.03, 2.11, 31.26], [-9.72, 4.86, 30.69], [-10.03, 2.1, 28.51], [-1.74, 2.1, 27.96], [-0.52, 0.73, 26.36], [-11.26, 3.48, 25.81], [-0.5, 0.76, 23.69], [-11.29, 3.5, 23.06], [-10.1, 2.1, 21.49], [-9.77, 4.83, 20.98], [-6.04, 0.73, 33.26], [-5.74, 3.48, 32.86], [-4.51, 2.11, 31.26], [-4.2, 4.86, 30.69], [-4.51, 2.1, 28.51], [-7.27, 2.1, 27.96], [-6.04, 0.73, 26.36], [-5.73, 3.48, 25.81], [-6.08, 0.74, 23.57], [-5.73, 3.5, 22.98], [-4.48, 2.11, 21.44], [-4.12, 4.93, 20.68], [-2.97, 3.48, 33.26], [-2.67, 6.24, 32.86], [-1.44, 4.86, 31.26], [-12.18, 7.61, 30.69], [-1.44, 4.86, 28.51], [-4.2, 4.86, 27.96], [-2.97, 3.48, 26.36], [-2.66, 6.23, 25.81], [-3.0, 3.52, 23.59], [-2.6, 6.19, 23.13], [-1.47, 4.88, 21.36], [-12.31, 7.65, 21.08], [-8.5, 3.48, 33.26], [-8.19, 6.24, 32.86], [-6.96, 4.86, 31.26], [-6.66, 7.61, 30.69], [-6.96, 4.86, 28.51], [-9.72, 4.86, 27.96], [-8.49, 3.48, 26.36], [-8.19, 6.23, 25.81], [-8.49, 3.45, 23.57], [-8.17, 6.21, 23.06], [-6.94, 4.87, 21.38], [-6.49, 7.59, 21.1], [-5.43, 6.24, 33.26], [-3.28, 0.73, 32.86], [-3.89, 7.61, 31.26], [-1.75, 2.11, 30.69], [-3.89, 7.61, 28.51], [-6.65, 7.61, 27.96], [-5.43, 6.24, 26.36], [-3.28, 0.73, 25.81], [-5.42, 6.19, 23.64], [-3.33, 0.82, 23.16], [-3.89, 7.64, 21.84], [-1.77, 2.07, 21.0], [-10.95, 6.24, 33.26], [-8.8, 0.73, 32.86], [-9.42, 7.61, 31.26], [-7.27, 2.11, 30.69], [-9.42, 7.61, 28.51], [-12.18, 7.61, 27.96], [-10.95, 6.24, 26.36], [-8.8, 0.73, 25.81], [-10.91, 6.23, 23.62], [-8.81, 0.71, 23.05], [-9.41, 7.56, 21.42], [-7.31, 2.09, 20.79]], "relaxed_positions_A": [[-5.52, 4.93, 7.06], [-5.52, 1.08, 7.54], [-3.68, 6.7, 8.14], [-3.68, 3.14, 8.3], [-3.68, 0.39, 9.0], [-5.52, 5.12, 9.39], [-5.52, 2.92, 10.31], [-3.68, 7.77, 10.74], [-3.68, 5.05, 11.4], [-3.68, 1.44, 11.67], [-5.52, 6.97, 12.34], [-5.52, 3.53, 12.68], [-5.52, 1.34, 13.64], [-3.68, 6.16, 13.98], [-3.65, 3.42, 14.68], [-5.5, 8.09, 14.93], [-5.5, 5.35, 15.59], [-5.44, 1.94, 15.95], [-3.68, 7.99, 17.02], [-3.71, 4.49, 17.42], [-3.74, 1.73, 18.18], [-5.61, 6.47, 18.11], [-5.7, 3.75, 18.84], [-5.88, 0.13, 19.15], [-1.84, 4.93, 7.06], [-1.84, 1.08, 7.54], [-11.04, 6.7, 8.14], [-11.05, 3.14, 8.3], [-11.04, 0.39, 9.0], [-1.84, 5.12, 9.39], [-1.84, 2.92, 10.31], [-11.05, 7.77, 10.74], [-11.05, 5.05, 11.4], [-11.05, 1.44, 11.67], [-1.84, 6.97, 12.34], [-1.84, 3.53, 12.68], [-1.84, 1.34, 13.64], [-11.05, 6.16, 13.98], [-11.08, 3.42, 14.68], [-1.87, 8.09, 14.94], [-1.85, 5.36, 15.67], [-1.84, 1.9, 16.1], [-11.06, 8.0, 16.93], [-11.05, 4.44, 17.39], [-10.99, 1.69, 18.16], [-1.79, 6.43, 18.25], [-1.85, 3.73, 18.91], [-3.78, 7.97, 19.55], [-9.2, 4.93, 7.06], [-9.2, 1.08, 7.54], [-7.36, 6.7, 8.14], [-7.36, 3.14, 8.3], [-7.36, 0.39, 9.0], [-9.2, 5.12, 9.39], [-9.21, 2.92, 10.31], [-7.36, 7.77, 10.74], [-7.36, 5.05, 11.4], [-7.37, 1.44, 11.67], [-9.21, 6.97, 12.34], [-9.21, 3.53, 12.68], [-9.21, 1.34, 13.64], [-7.36, 6.16, 13.98], [-7.36, 3.41, 14.64], [-9.22, 8.09, 14.91], [-9.21, 5.34, 15.54], [-9.29, 1.9, 15.95], [-7.37, 8.02, 16.87], [-7.36, 4.52, 17.21], [-7.37, 1.79, 17.74], [-9.2, 6.41, 18.04], [-9.06, 3.71, 18.76], [-8.85, 0.14, 19.24], [-0.5, 0.78, 33.37], [-11.24, 3.53, 32.97], [-10.01, 2.16, 31.38], [-9.7, 4.91, 30.8], [-10.01, 2.15, 28.63], [-1.72, 2.15, 28.08], [-0.49, 0.78, 26.48], [-11.24, 3.53, 25.92], [-0.48, 0.8, 23.78], [-11.26, 3.53, 23.13], [-10.07, 2.13, 21.55], [-9.73, 4.89, 21.08], [-6.02, 0.78, 33.37], [-5.71, 3.53, 32.97], [-4.49, 2.16, 31.38], [-4.18, 4.91, 30.8], [-4.49, 2.15, 28.63], [-7.25, 2.15, 28.08], [-6.02, 0.78, 26.48], [-5.71, 3.53, 25.92], [-6.06, 0.79, 23.7], [-5.71, 3.54, 23.11], [-4.46, 2.16, 21.54], [-4.14, 5.01, 20.77], [-2.95, 3.53, 33.37], [-2.65, 6.29, 32.97], [-1.42, 4.91, 31.38], [-12.16, 7.66, 30.8], [-1.42, 4.91, 28.63], [-4.18, 4.91, 28.08], [-2.95, 3.53, 26.48], [-2.64, 6.29, 25.92], [-2.97, 3.56, 23.69], [-2.58, 6.24, 23.22], [-1.45, 4.92, 21.39], [-12.26, 7.67, 21.14], [-8.48, 3.53, 33.37], [-8.17, 6.29, 32.97], [-6.94, 4.91, 31.38], [-6.63, 7.66, 30.8], [-6.94, 4.91, 28.63], [-9.7, 4.91, 28.08], [-8.47, 3.53, 26.48], [-8.17, 6.29, 25.92], [-8.47, 3.51, 23.69], [-8.14, 6.27, 23.18], [-6.93, 4.92, 21.51], [-6.47, 7.64, 21.17], [-5.41, 6.29, 33.37], [-3.26, 0.78, 32.97], [-3.87, 7.66, 31.38], [-1.73, 2.16, 30.8], [-3.87, 7.66, 28.63], [-6.63, 7.66, 28.08], [-5.4, 6.29, 26.48], [-3.26, 0.78, 25.92], [-5.38, 6.24, 23.74], [-3.29, 0.85, 23.26], [-3.85, 7.69, 21.9], [-1.76, 2.09, 21.07], [-10.93, 6.29, 33.37], [-8.78, 0.78, 32.97], [-9.4, 7.66, 31.38], [-7.25, 2.16, 30.8], [-9.39, 7.66, 28.63], [-12.16, 7.66, 28.08], [-10.93, 6.29, 26.48], [-8.78, 0.78, 25.92], [-10.89, 6.28, 23.72], [-8.79, 0.77, 23.16], [-9.37, 7.62, 21.55], [-7.28, 2.14, 20.86]], "largest_force_eV_per_A": 0.062}, "run_times": ["structure search with the learned potential PET-MAD and D3 (144 atoms): 168 s on 16 vCPUs (AMD EPYC).", "r²SCAN+rVV10 relaxation of a slab in our DFT code, 3 runs (72 to 144 atoms): 44 to 208 s each on 16 vCPUs (AMD EPYC, Intel Xeon).", "r²SCAN+rVV10 single point of a slab in our DFT code, 3 runs (72 to 144 atoms): 29 to 295 s each on 16 vCPUs (AMD EPYC)."]}